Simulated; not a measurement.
{"formula": "Ti2Ni2Rh", "space_group": "P4/mbm", "property": "optical response and colour of a metal", "method": {"name": "r²SCAN", "program": "dft", "known_error": "In our tests on 21 metals, its reflectance near 633 nm missed the measured one by 4 percentage points in the median, but by 19 to 28 in copper, TiN and AuAl₂, and in an earlier test by 38 in VN."}, "notes": ["The spectrum is that of independent particles, without local fields or spin–orbit coupling. The free electrons' damping isn't calculated, but taken as 0.1 eV. The transitions between bands are smeared by 0.1 eV, and their lifetimes, which would smooth peaks and dips, are left out.", "A reflectance is a flat surface's at normal incidence, and the colour is that of its mirror reflection in daylight. They and ε are means over polarisations. The film is free-standing and has that mean ε, and the sunlight is AM1.5G. The sphere is far smaller than the wavelength, and a value for a range is a mean over photon energy. The dip is the lowest clear local minimum from 390 to 750 nm, and its place is only rough.", "The lowest plasmon is taken as the first energy at which ε₁ rises through zero with an ε₂ under 2, or under 5 if that zero is sharp. The strongest peak of energy loss can lie far higher. Over 8 eV ε₁ often grazes zero, so the plasmon can be many eV wide, and another zero could have counted. Its energy hasn't been tested against measurement."], "values": {"unscreened_plasma_energy_of_free_electrons_eV": 3.5, "least_unscreened_plasma_energy_over_polarisations_eV": 3.32, "polarisation_of_plasmon_and_onset": "along c", "lowest_plasmon_eV": 10.76, "interband_onset_eV": null, "reflectance_percent": {"450 nm": 59, "550 nm": 54, "633 nm": 51, "650 nm": 51}, "permittivity_at_633_nm": {"ε1": 9.1, "ε2": 22}, "dip_in_reflectance": {"wavelength_nm": 650, "reflectance_percent": 51}, "interband_ε2": {"0.5 eV": 92, "0.75 eV": 51, "1 eV": 38, "1.25 eV": 31, "1.5 eV": 28, "2 eV": 23, "3 eV": 26, "5 eV": 9.2}, "colour_CIELAB": {"L*": 78, "a*": 0, "b*": -5, "C*": 5}, "sunlight_absorbed_by_an_opaque_piece_percent": 40, "daylight_through_a_10_nm_film_percent": 17, "width_of_hyperbolic_range_eV": 0.0, "absorption_of_a_small_sphere_in_water_um2_per_um3": {"400 to 700 nm": 9.1, "700 to 1350 nm": 4.3}, "mean_interband_ε2_from_800_to_2500_nm": 43}, "structure": {"cell": {"a": 6.726, "c": 2.931}, "sites": [["Ti", "4g", 0.1767, 0.6767, 0], ["Ni", "4h", 0.3751, 0.8751, 0.5], ["Rh", "2b", 0, 0, 0.5]], "relaxed_in": "r²SCAN", "starting_structure": "a calculated one from the Alexandria database"}, "ground_state": {"method": "r²SCAN", "program": "dft", "energy_above_hull_meV_per_atom": 95, "magnetic_order": "none"}, "notes_on_the_results": {"notes": ["The free electrons' plasma energy is 3.50 eV (3.3 across c and 3.8 along c). The plasmon is given for light polarised along c, where the crystal conducts best. That polarisation's ε₁ first rises through zero at 1.89 eV, but with an ε₂ of 15 that is too damped to count as a plasmon. The lowest zero that is sharp, or has little loss, is the plasmon at 10.76 eV.", "Up to 8 eV, the mean ε₂ of the transitions between bands has a local peak of 29 at 2.7 eV. For light polarised along c, the ε₂ of the transitions between bands is already over 1 at 0.3 eV, the lowest energy that is looked at, so no onset is given. A clear window, in which it stays under 1 just above the plasmon, is looked for only where the plasmon lies under 5 eV.", "At 633 nm, depending on the polarisation, it reflects 53% across c and 47% along c, a contrast of 6 points.", "The absorption of a small sphere of it in water has no strong, clear peak between 0.5 and 5 eV, but rises to 53 μm² per μm³ by 5 eV. The sphere's plasmon needs ε₁ near −3.5 and a small ε₂.", "From 0.86 eV to 1.89 eV, ε₁ is negative for one polarisation and positive for another, and that is the widest of several such stretches. But to count as hyperbolic it has to be larger in size than ε₂ in both, and no such range is 0.05 eV wide. Within that stretch it comes nearest at 1.44 eV, where ε is 11 + 28i across c and −18 + 30i along c."]}, "run_times": {"this_property": ["r²SCAN single point with independent-particle optics (10 atoms, 450 k-points, 225-point k-mesh for the optics, 170 bands, k·p interpolation between the k-points): 2.9 min on 4 vCPUs (Intel Xeon)."]}}